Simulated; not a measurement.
{"film": "amorphous In–Ga oxide (In:Ga = 3:1)", "defect": "one added H", "method": "Plane-wave PAW DFT in VASP 6.6.1, with the potentials In_d, Ga_d_GW, Zn, O and H, at 450 eV, in a periodic amorphous cell of about 72 metal atoms, made self-consistent at the one k-point (¼, ¼, ¼). Each run begins with a rough one in PBEsol, which in a charged cell gives a BRMIX warning, as it starts from neutral atoms. Every run is a single point at a structure that r²SCAN relaxed in our DFT code, in a cell that a learned potential had quenched. A defect's structure is a minimum from a search about one site. It needn't be the lowest there, nor its charge the stable one. The cell has one defect for about 100 O, and a uniform background cancels any charge. Its O are matched to the perfect film's by the least movement, which also names any vacant site, and a distance from the defect is from the nearest of that site and its H. r²SCAN and LAK are meta-GGAs, and HSE06 is a screened hybrid. A shift is a core electron's binding energy, as XPS sees it, less its element's mean in the perfect cell. An initial-state shift has no hole, and is that of the depth of r²SCAN's 1s level, for the metals too. A shift with the hole comes from the cost in total energy of taking an electron from one atom's O 1s, In 3d, Ga 2p or Zn 2p shell and out of the cell, while the valence electrons relax, without spin, and the atoms and the other core electrons are held. That cost less the 1s level's depth is set against its mean over eight O, or two atoms of that metal, drawn at random from the perfect cell, and the difference is added to the initial-state shift. A defect's cell is aligned with the perfect one on the levels of the half of the atoms that lie furthest from the defect. The atoms described are any hydroxyl's O, the nearest metal to any H on metal and, where electrons are trapped, the nearby metal or pair of metals whose spheres gain most s electrons in r²SCAN. Beside an H, those must also match the metals that hold the electrons in our DFT code. If that leaves no O or no metal, the most changed one is added, which is that within 4 Å whose 1s level the defect moves most, up or down. In, Ga and Zn count as bonded to O within 2.65, 2.35 and 2.5 Å, and to H within 2.45, 2.2 and 2.25, and H to O within 1.3.", "film's_making": "The film is modelled by 8 cubic, periodic and stoichiometric cells of 180 atoms, with no surface and no hydrogen of their own. A learned potential cooled each from a melt, at 10 K/ps from 1,900 to 700 K, at no pressure. r²SCAN relaxed the cells to zero pressure, though a cube keeps a shear stress of about 1 GPa, and aged them: it put a vacancy (neutral, and +2) or a proton at each O, or a hydride beside each metal atom, relaxed, undid that and relaxed again, and kept any form that was over 0.04 eV lower with no O–O or metal–metal bond. A wider search can still find lower ones. A sputtered or ALD film isn't made so, and its structure may differ.", "known_errors": "An initial-state shift can have the wrong sign beside a defect: in our first 450 or so defects, r²SCAN's hole added 0.4 to 1.0 eV at a hydroxyl, and took 0.3 to 1.0 eV from a metal with trapped electrons, 0.2 ± 0.1 from a hydride's metal and 0.1 ± 0.2 from an O beside a vacancy. Beside a charged defect that was alone, with no free carriers, the shifts would be roughly 0.2 eV higher for each positive charge and lower for each negative one, which can be 100% of them, and that isn't added. The few drawn atoms leave the zero of the shifts with a hole unsure by about 0.04 eV, or 8% of a shift of 0.5 eV. In five defects' cells, a cutoff of 600 eV or four k-points moved r²SCAN's shifts by at most 0.01 eV, or 2% of their mean size. Between gases, such shifts were within about 5% of those of PySCF with all electrons, though each metal had only two or three gases. No larger cell was tried, and no second code has repeated a film.", "lab_check": "Against hydroxyls' measured O 1s shifts in eight crystalline hydroxides and oxyhydroxides, r²SCAN's were 14% (0.16 eV) off on average, mostly too small, which passes our bar of 25%. LAK's and HSE06's were 12% off. In amorphous InGaZnO₄, ZnGa₂O₄ and ZnAl₂O₄, seven separations of O 1s from a metal's line, less the same in that metal's own oxide, were 92% (0.23 eV) off in r²SCAN, which misses that bar, though the sources themselves scatter by 0.1 to 0.3 eV. The shifts of metal–metal bonds in GaSe and InSe had the right sign and were 33% too small, but are too few for a test. No shift at a vacancy or a hydride was checked.", "series": "XPS shifts: added H atoms in amorphous In–Ga oxide (In:Ga = 3:1)", "cell": {"name": "cell 8, site 91", "atoms_with_no_defect": "In54 Ga18 O108", "side_Å": 13.25, "film's_density_g/cm³": 6.51}, "charge": "−1", "hydrogen_is": "H on metal", "atoms_within_4_Å_of_the_defect_or_described_below,_by_their_numbers_in_this_cell,_xyz_in_Å": "H 180: 0.00 0.00 0.00; In 34: -1.49 1.20 -0.11; In 2: 0.96 -1.14 -1.24; In 33: 1.22 1.12 1.77; O 132: 2.42 -0.21 0.17; O 143: -2.37 -0.46 0.92; O 120: -0.91 -0.85 -2.28; O 156: -0.06 2.50 0.88; O 125: 0.58 -0.76 2.55; O 145: -0.75 2.28 -1.75; O 136: 1.26 -2.71 0.10; In 23: -2.45 -1.61 -0.89; In 35: -1.42 -1.65 2.32; Ga 62: 2.83 1.29 -0.92; O 105: 2.13 0.18 -2.54; O 126: -3.07 0.46 -1.43; O 129: -1.52 -3.06 0.57; O 168: 2.74 2.24 0.78; In 27: -1.67 1.00 -3.12; O 175: -2.86 2.30 1.01; O 91: 2.04 2.76 -1.88; In 50: 3.21 -2.13 0.76; O 85: 1.17 -2.44 -2.90", "about_this_form": ["This form came from a search for H on metal, which usually isn't the lowest at this charge: in r²SCAN a hydroxyl beside a metal–metal bond is often lower."], "atoms": [{"line": "O 1s of atom 143", "is": "the most changed O within 4 Å", "neighbours_(and_how_many_O_each_metal_has)": "In at 2.07 Å (6 O), In at 2.14 Å (6 O), In at 2.15 Å (5 O), In at 2.61 Å (7 O)", "from_the_defect_Å": 2.58, "in_the_perfect_film": "In at 2.07 Å (5 O), In at 2.14 Å (5 O), In at 2.22 Å (6 O), In at 2.36 Å (6 O)", "moved_from_there_Å": 1.6, "initial-state_shift_in_r²SCAN_eV": -0.5, "of_which_the_change_from_the_perfect_film_eV": -0.6, "shift_with_the_hole_eV": {"r²SCAN": -0.68, "LAK": -0.7, "HSE06": -0.7}}, {"line": "In 3d of atom 34", "is": "the nearest metal to an H on metal", "neighbours": "O at 2.09, 2.09, 2.15, 2.17 and 2.19 Å; H at 1.92 Å; nearest metal In at 3.02 Å", "from_the_defect_Å": 1.92, "in_the_perfect_film": "O at 2.05, 2.06, 2.07, 2.13 and 2.14 Å; nearest metal In at 3.05 Å", "moved_from_there_Å": 0.19, "initial-state_shift_in_r²SCAN_eV": -0.56, "of_which_the_change_from_the_perfect_film_eV": -0.1, "shift_with_the_hole_eV": {"r²SCAN": -0.63, "LAK": -0.67, "HSE06": -0.66}}], "other_atoms_within_4_Å": {"columns": "the atom (and its neighbours), its distance from the defect in Å, its initial-state shift in r²SCAN, and the change in that from the perfect film, in eV", "rows": ["In 2 (5 O and 1 H, was 6 O) 1.94 -0.46 -0.17", "In 33 (6 O and 1 H, was 6 O) 2.43 -0.03 0.10", "O 132 (In3Ga) 2.44 -0.13 -0.28", "O 120 (In4) 2.60 -0.32 -0.15", "O 156 (In4) 2.66 -0.35 -0.12", "O 125 (In3) 2.72 -0.05 0.04", "O 145 (In3) 2.97 -0.86 -0.40", "O 136 (In2Ga) 2.99 -0.44 -0.09", "In 23 (6 O) 3.06 -0.23 -0.07", "In 35 (6 O, was 5 O) 3.18 0.02 -0.27", "Ga 62 (5 O) 3.25 0.14 -0.01", "O 105 (In2Ga2) 3.32 -0.15 0.02", "O 126 (In4, was In3) 3.42 -0.45 -0.28", "O 129 (In3Ga) 3.46 0.24 -0.12", "O 168 (In2Ga) 3.62 -0.45 -0.01", "In 27 (6 O, was 5 O) 3.68 -0.54 -0.18", "O 175 (In3Ga) 3.81 0.11 -0.29", "O 91 (In3Ga) 3.91 0.26 -0.10", "In 50 (5 O) 3.93 0.14 -0.14", "O 85 (In2Ga) 3.97 -0.96 -0.08"]}, "initial-state_shifts_in_r²SCAN_of_the_cell's_108_O": {"mean_change_from_the_perfect_film_of_the_14_within_4_Å_eV": -0.18, "greatest_eV": {"here": 0.64, "at_the_same_sites_in_the_perfect_film": 0.66}, "number_over_+0.8_eV": {"here": 0, "at_the_same_sites_in_the_perfect_film": 0}}, "rough_addition_to_the_shifts_beside_the_defect_if_it_were_alone,_with_no_background_or_free_carriers,_as_a_point_charge_in_the_film's_calculated_static_permittivity_eV": -0.17, "mean_seconds_for_one_hole_on_16_vCPUs,_with_the_last_two_starting_from_r²SCAN's_orbitals": {"the start in PBEsol": 274, "r²SCAN": 407, "LAK": 682, "HSE06": 2516}, "run_times": ["r²SCAN ground state, with core levels and field gradients, in VASP, 2 runs (180 to 181 atoms): 496 to 846 s each on 16 vCPUs (AMD EPYC).", "single points with a core hole in r²SCAN, then LAK, then HSE06, in VASP, 2 runs (181 atoms): 3,801 to 3,957 s each on 16 vCPUs (AMD EPYC, Intel Xeon).", "LAK ground state, with core levels and field gradients, in VASP (181 atoms): 595 s on 16 vCPUs (Intel Xeon).", "HSE06 ground state, with core levels and field gradients, in VASP (181 atoms): 3,544 s on 16 vCPUs (AMD EPYC)."]}